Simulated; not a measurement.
{"fragment": "Pt(C2H5)F5", "formula": "PtC2H5F5", "face": "Pt(111)", "about": "Part of a network of reactions for the thermal atomic layer deposition of Pt on itself. The slab was cut from the crystal at rev-vdW-DF2's lattice (a = 3.954 Å), and is 6.8 Å thick, with its lowest 50% of atoms held. In rev-vdW-DF2's tests of this slab with Cl, CO and an adatom, a finer k-mesh than the energies' moved an energy of adsorption by up to 0.02 eV (1.5%), a wider cell (where the site was the same) by 0.03 eV (1.7%), and more held layers by 0.04 eV (2.7%), where the percentages are of those energies' mean size.", "method": "Plane-wave PAW DFT. rev-vdW-DF2 made the structures and vibrations, from starts that learned potentials proposed, and r²SCAN+rVV10, optB88-vdW and RPBE are single points on those structures. optB88-vdW is close kin to rev-vdW-DF2, so their agreement shows little, and RPBE has no dispersion, so it binds large fragments too weakly. A star marks what is adsorbed. Each fragment is alone in its cell on a clean face, where a film that grows is crowded and rough. Energies are electronic, with no zero-point energy unless they say so. The slab is Pt76, with its lowest 38 atoms held, in a cell of 1.29 nm² by 27.5 Å, with a dipole correction. Its k-mesh is 2×2 shifted for structures and 3×3 shifted for energies, which are extrapolated from a Gaussian smearing of 0.2 eV. Each energy had a search for lower electronic states. rev-vdW-DF2's also tested for a magnet, and the other methods have spin only where it found one. Free molecules and solids were relaxed in rev-vdW-DF2 too, in cells and meshes of their own, and each method has one cutoff for them and the slab. Atoms count as bonded within 1.22 times the sum of their covalent radii plus 0.1 Å, and hollows of different stacking aren't told apart. Wavenumbers are with the slab held still, so by the reduced mass the stretch of a bond to one of its atoms is too low, by up to about half where that atom is much the lighter.", "search": "The learned potential PET-MAD relaxed 112 starts, which were made by docking it at random sites. It then tried 96 changes to the lowest. Another learned potential relaxed 144 more starts. DFT relaxed 5 of the proposed structures.", "known_errors": ["Against 9 binding energies of H, O and small molecules on Ru, Rh and Ir, derived from measurements, the mean absolute error was 0.33 eV (29% of the mean size) in rev-vdW-DF2, 0.49 (43%) in r²SCAN+rVV10, 0.33 (29%) in optB88-vdW and 0.29 (25%) in RPBE. In rev-vdW-DF2, all of them were too strong. RPBE's error is mostly that of NH₃ and two alkanes, which it binds too weakly or not at all. In rev-vdW-DF2, 7 differences between them of over 0.2 eV (0.61 on average) were 25% off, and 100% had the right sign. So rev-vdW-DF2 missed our pass mark (0.2 eV and 25%, with differences under 50% off and 85% right in sign). Trends between faces are barely tested. No measured case had a halogen, a precursor or a large ligand, or was on Mo or a compound.", "In all 26 whole reactions that were checked against tabulated enthalpies (of metal halides, carbonyls and RuO₄), all four methods put the way from the gaseous precursor to the film too far uphill, by a mean 1.6 to 1.9 eV a molecule (47% to 57% of the mean size). Their spread doesn't show this error, and how it's shared among the steps is unknown.", "A random 75 early fragments were searched again, about three times as hard and from another seed. In rev-vdW-DF2 that found a state over 0.1 eV lower (3% of a mean formation energy) in 6 of them, by at most 0.8 eV. The larger ones among them had had about 50 to 65 starts on PET-MAD, where later ones have 112."], "first_starts_that_became_something_else_on_PET-MAD": {"Pt(C2H5)F4* + F*": 14, "Pt(C2H5)F3* + 2 F*": 1}, "formation_energy_eV": {"reaction": "Pt(solid) + 2 CH4(g) + 5 HF(g) → Pt(C2H5)F5* + 4 H2(g)", "rev-vdW-DF2": 4.82, "r²SCAN+rVV10": 4.33, "optB88-vdW": 4.32, "RPBE": 6.37, "range": "2.05 eV, 41% of their mean size (0.50 eV without RPBE)", "signs": "agree"}, "in_rev-vdW-DF2": {"bonded": "F to 1 Pt (×3)", "bonds_to_the_slab_Å": {"F10–Pt(s)": [2.15], "F11–Pt(s)": [2.16], "F12–Pt(s)": [2.04]}, "own_bonds_Å": {"Pt1–C2": 2.05, "C2–C5": 1.51, "Pt1–F9": 1.91, "Pt1–F10": 2.02, "Pt1–F11": 2.01, "Pt1–F12": 2.28, "Pt1–F13": 1.91}, "bader_charge_e": -1.06, "bader_charges_e": {"Pt1": 1.53, "C2": -0.01, "C5": 0.02, "F9": -0.52, "F10": -0.57, "F11": -0.57, "F12": -0.58, "F13": -0.52}, "work_function_eV": {"clean": 5.95, "with_it": 6.82}, "d_band_centre_of_the_bonded_atoms_when_clean_eV": -2.18, "largest_move_of_a_slab_atom_Å": 0.05, "wavenumbers_cm-1": "32 34 45 67 71 73 103 132 158 171 206 208 218 238 257 287 312 319 395 439 454 538 602 605 743 928 952 1032 1183 1202 1335 1413 1419 1425 2877 2944 2979 3011 3048", "poses_and_their_eV_above_it_on_the_structures_mesh": [["F to 1 Pt (×3)", 0.0], ["F to 1 Pt (×3)", 0.09]], "structure_Å": "Pt1 0.00 0.00 3.35; C2 -0.73 -1.56 4.45; H3 -0.01 -1.64 5.28; H4 -1.69 -1.17 4.81; C5 -0.85 -2.83 3.64; H6 -1.48 -2.68 2.74; H7 -1.36 -3.59 4.25; H8 0.12 -3.23 3.34; F9 -0.99 1.20 4.46; F10 1.08 -1.23 2.16; F11 -1.63 -0.11 2.17; F12 0.76 1.72 2.06; F13 1.53 0.12 4.48; Pt(s) 1.06 -1.17 0.01; Pt(s) -1.58 -0.02 0.01; Pt(s) 0.73 1.70 0.02"}, "run_times": ["a search for a fragment's poses with the learned potential PET-MAD (89 atoms): 722 s on 16 vCPUs (AMD EPYC).", "relaxations with a learned potential, and not DFT (89 atoms): 10 s on one shared H100.", "rev-vdW-DF2 relaxation of a slab, 6 runs (76 to 89 atoms): 85 to 1,016 s each on 16 vCPUs (AMD EPYC, Intel Xeon).", "rev-vdW-DF2 single point on a slab, with a search for lower electronic states, 3 runs (76 to 89 atoms): 122 to 1,345 s each on 16 vCPUs (Intel Xeon).", "r²SCAN+rVV10 single point on a slab, with a search for lower electronic states, 2 runs (76 to 89 atoms): 316 to 477 s each on 16 vCPUs (AMD EPYC).", "optB88-vdW single point on a slab, with a search for lower electronic states, 2 runs (76 to 89 atoms): 141 to 224 s each on 16 vCPUs (Intel Xeon).", "RPBE single point on a slab, with a search for lower electronic states, 2 runs (76 to 89 atoms): 79 to 178 s each on 16 vCPUs (AMD EPYC, Intel Xeon).", "rev-vdW-DF2 force constants of an adsorbate by finite differences in the DFT code, 3 runs (89 atoms): 579 to 1,507 s each on 16 vCPUs (AMD EPYC, Intel Xeon)."]}